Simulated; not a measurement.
{"formula": "TiVN", "space_group": "P4/nmm", "property": "relaxed structure and formation energy", "method": {"name": "r²SCAN", "program": "dft", "known_error": "On compounds other than oxides and halides in our tests, it missed measured formation enthalpies by 0.06 eV per atom and volumes by 1.6% on average. Its competing phases and elements may have used any of our builds. Put on one zero, their energies agreed within 0.13 meV per atom in nine of ten, but about one magnetic run in fifty ended in another state."}, "notes": ["A learned potential took the relaxation's first steps, and DFT finished it. No distortion of lower symmetry was looked for, except any that an order of spins or orbitals brings, so the crystal may be unstable against one.", "The hull is built from a list of measured and predicted phases of these elements, in the same method. Most of those were relaxed by a learned potential and then loosely by DFT, which in a few left the potential's cell as it was.", "In our tests the cohesive energies of 22 transition metals missed by 0.4 eV per atom on average, and a compound carries its elements' errors in proportion.", "The states at the Fermi level are averaged over about 0.1 eV.", "The formation energy is relative to ω-Ti (lower in r²SCAN than its usual form), bcc V and N₂ molecules.", "Our list of phases has no other structure of this formula, so none was compared."], "values": {"formation_energy_eV_per_atom": -1.349, "energy_above_hull_meV_per_atom": 0, "cohesive_energy_eV_per_atom": 6.06, "band_gap_eV": 0.0, "states_at_fermi_level_per_eV_per_atom": 0.43, "unenhanced_sommerfeld_coefficient_mJ_per_K2_per_mol_of_atoms": 1.02, "density_g_per_cm3": 5.69, "volume_Å3_per_atom": 10.98, "magnetic_order": "none", "dimensions_of_bonding": 3, "is_polar": false, "nearest_neighbours_Å": {"V–N": 1.95, "Ti–N": 2.05}, "neighbours": {"Ti": "5 N (1 at 2.05 and 4 at 2.15 Å), 5 V (4 at 2.90 and 1 at 3.13 Å) and 8 Ti (4 at 2.97 and 4 at 3.04 Å)", "V": "1 N at 1.95 Å, 8 V (4 at 2.45 and 4 at 3.04 Å) and 5 Ti (4 at 2.90 and 1 at 3.13 Å)", "N": "1 V at 1.95 Å and 5 Ti (1 at 2.05 and 4 at 2.15 Å) [NVTi₅ octahedron]"}, "lowest_mixture_of_other_formulas": [{"formula": "TiV2N", "space_group": "P4/nmm", "share_of_atoms": 0.533, "formation_energy_eV_per_atom": -1.007, "structure_is_from": "Alexandria"}, {"formula": "Ti6N5", "space_group": "C2/m", "share_of_atoms": 0.367, "formation_energy_eV_per_atom": -1.854, "structure_is_from": "Alexandria"}, {"formula": "V2N", "space_group": "P-31m", "share_of_atoms": 0.1, "formation_energy_eV_per_atom": -1.094, "structure_is_from": "the Materials Project"}], "energy_above_that_mixture_meV_per_atom": -23}, "structure": {"origin_choice": 2, "cell": {"a": 3.038, "c": 7.138}, "sites": [["Ti", "2c", 0.25, 0.25, 0.1436], ["V", "2c", 0.25, 0.25, 0.5827], ["N", "2c", 0.25, 0.25, 0.8559]], "relaxed_in": "r²SCAN", "before_relaxation": {"source": "a calculated one, made by putting other elements into a structure from the Materials Project or the Crystallography Open Database and relaxing it with the learned potential PET-OMat", "space_group": "P4/nmm", "origin_choice": 2, "cell": {"a": 3.055, "c": 7.179}, "sites": [["Ti", "2c", 0.25, 0.25, 0.1419], ["V", "2c", 0.25, 0.25, 0.5831], ["N", "2c", 0.25, 0.25, 0.8562]]}}, "notes_on_the_results": {"notes": ["Through its 5 N, Ti shares edges with 8 Ti, and corners with 4 Ti (Ti–N–Ti 180°). That count leaves out V.", "The relaxed crystal is itself among the listed phases, one from our own calculations.", "No lower state came from starting with parallel or opposed spins."]}, "run_times": {"relaxation_and_ground_state": ["r²SCAN single point, 11 runs: from 6 s (6 atoms, 486 k-points, light settings) to 24 s (12 atoms, 256 k-points, spin-polarised, light settings) on 4 vCPUs (AMD EPYC), summing to 2.0 min.", "r²SCAN single point (12 atoms, 256 k-points, spin-polarised, light settings): 9 s on 16 vCPUs (AMD EPYC).", "r²SCAN relaxation (6 atoms, 576 k-points, 6 steps): 12 s on 4 vCPUs (AMD EPYC).", "r²SCAN relaxation (6 atoms, 1,280 k-points, 5 steps): 8 s on 16 vCPUs (AMD EPYC).", "r²SCAN single point with band energies (6 atoms, 648 k-points, bands at 288 k-points): 12 s on 4 vCPUs (AMD EPYC).", "Together these used 14 vCPU-minutes."]}}